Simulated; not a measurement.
{"formula": "MgCl2·4H2O", "space_group": "Pbcn", "property": "Bader charges", "method": {"name": "r²SCAN+rVV10, with Bader's analysis of the density", "program": "our DFT code", "known_error": "In our tests on over 100 crystals, our DFT code's and VASP's mean charges of an element differed by 0.01 e in the median, and by about 0.3 e at most, in perchlorates, where our DFT code's match a calculation with all the electrons."}, "notes": ["A Bader charge is not an oxidation state: in a salt it's usually smaller, and in an alloy it also counts how the atoms share the space.", "Our own script averages the atoms' charges, and gives any maximum of the density on a bond between two like atoms of a non-metal or metalloid to those atoms.", "The remaining notes are on the crystal's structure and ground state.", "In a crystal of molecules, the gap in r²SCAN+rVV10 was typically 35 to 45% narrower than by G₀W₀ in our tests."], "values": {"mean_charges_e": {"Mg": 1.77, "O": -1.29, "H": 0.62, "Cl": -0.78}, "mean_basin_volumes_Å3": {"Mg": 4.9, "O": 17.7, "H": 2.1, "Cl": 32.4}}, "structure": {"cell": {"a": 6.894, "b": 8.306, "c": 10.995}, "sites": [["Mg", "4c", 0, 0.1241, 0.25], ["O", "4c", 0, 0.3708, 0.25], ["O", "4c", 0, 0.8774, 0.25], ["O", "8d", 0.2136, 0.1244, 0.1217], ["H", "8d", 0.0712, 0.1938, 0.8046], ["H", "8d", 0.07, 0.4419, 0.3053], ["H", "8d", 0.2257, 0.2166, 0.0673], ["H", "8d", 0.2291, 0.0321, 0.0678], ["Cl", "8d", 0.235, 0.3762, 0.9104]], "relaxed_in": "r²SCAN+rVV10", "starting_structure": "a measured one from the Crystallography Open Database"}, "ground_state": {"method": "r²SCAN+rVV10", "program": "our DFT code", "energy_above_hull_meV_per_atom": 0, "magnetic_order": "none"}, "notes_on_the_results": {"notes": ["The remaining notes are on the crystal's structure and ground state.", "Its volume ends 7% smaller than in the measured structure from which it began. The calculation leaves out thermal and zero-point expansion."]}, "run_times": {"this_property": ["Our DFT code, r²SCAN+rVV10 single point with Bader charges (60 atoms, 72 k-points): 18 s on 16 vCPUs (AMD EPYC)."]}}